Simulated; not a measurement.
{"formula": "La3SnO3", "space_group": "C2/m", "property": "surface energy and work function", "of": {"face": "(0 0 1)", "terminations": ["La, with O at 0.95 Å beneath it as cut", "O, with La at 0.12 Å beneath it as cut"]}, "method": {"name": "r²SCAN on a slab", "program": "dft", "known_error": "In our r²SCAN tests on four faces of Fe and Ni, work functions were 0.25 to 1.0 eV too low, and Fe's mean surface energy matched measurement; other magnets' are untested."}, "notes": ["The slab was started in the crystal's magnetic order, and no other was tried at the face.", "The surface stress is rough: in our test on one face of a metal, it went from 0.8 to 1.9 N/m with the mesh and the thickness.", "The cut breaks 6.9 La–O (2.37 to 2.48 Å) and 6.9 La–Sn (3.45 Å) bonds per nm², for the two new faces together.", "The slab's two sides differ, so its energy and stress are their means, and any pair of numbers is in the order of the terminations.", "The slab is bare and stoichiometric. A learned potential (PET-OMat) chose its cut and starting positions, from which r²SCAN relaxed it, with its middle held. A reconstruction may have been missed, and no other thickness was tried.", "The values leave out spin–orbit coupling.", "The remaining notes are on the crystal's structure and ground state.", "Without a U, r²SCAN can turn an insulating oxide or halide with moments into a metal."], "caution": "Some of these results are doubtful; see the notes after them.", "structure": {"cell": {"a": 14.473, "b": 4.007, "c": 12.635, "beta": 120.36}, "sites": [["La", "4i", 0.1264, 0, 0.3985], ["La", "4i", 0.1228, 0, 0.9389], ["La", "4i", 0.3444, 0, 0.2962], ["Sn", "4i", 0.3874, 0, 0.8309], ["O", "4i", 0.0628, 0, 0.6925], ["O", "4i", 0.3084, 0, 0.0939], ["O", "4i", 0.3336, 0, 0.4858]], "relaxed_in": "r²SCAN", "starting_structure": "a guess, made by putting other elements into another crystal's structure, and relaxing or resizing it with learned potentials", "slab": {"atoms": 14, "thickness_A": 10.9, "surface_cell": {"a": 4.01, "b": 7.51, "gamma": 105.5}}}, "values": {"mean_surface_energy_J_per_m2": 0.96, "work_function_eV": [3.02, 1.64], "mean_tensile_surface_stress_averaged_over_directions_N_per_m": -1.0, "outer_atoms_move_out_from_slab_middle_A": [{"La": -0.07}, {"O": -0.12}]}, "ground_state": {"method": "r²SCAN", "program": "dft", "energy_above_hull_meV_per_atom": 0, "magnetic_order": "ferromagnetic", "kind_of_order_is_decided_in_this_method": false}, "notes_on_the_results": {"notes": ["The final run, on a finer mesh than the relaxation's, leaves forces of up to 0.13 eV/Å, so the moves are rough.", "Another cut of this face gives 0.9 J/m², as the mean of its two sides.", "The remaining notes are on the crystal's structure and ground state.", "The magnetic order is undecided, since a rougher run with opposed spins, which are slight within the atomic spheres, ended near or below parallel spins and wasn't followed up. DFT often gives a metal weak moments that the real one lacks, so this one's may not be real."]}, "run_times": {"this_property": ["The learned potential PET-OMat, first guess at the structure, which DFT may not use (14 atoms): 9 s on 4 vCPUs (AMD EPYC).", "The learned potential PET-OMat, screening and relaxations of candidate slabs, 3 runs (at most 96 atoms): from 42 s (1 face) to 5.8 min (16 faces) on 16 vCPUs, summing to 7.2 min.", "r²SCAN relaxation in a fixed cell, 5 runs (spin-polarised, cell with vacuum): from 78 s (28 atoms, 27 k-points, 5 steps) to 13 min (84 atoms, 9 k-points, 9 steps) on 16 vCPUs (AMD EPYC), summing to 30 min.", "r²SCAN single point, 8 runs: from 89 s (14 atoms, 660 k-points) to 3.5 min (14 atoms, 660 k-points, spin-polarised) on 16 vCPUs (AMD EPYC), summing to 19 min.", "r²SCAN single point with band energies (84 atoms, 20 k-points, bands at 14 k-points, cell with vacuum): 3.8 min on 16 vCPUs (AMD EPYC).", "Together these used 16 vCPU-hours.", "These runs were for 4 cuts of its faces together."]}}